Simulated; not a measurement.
{"material": "amorphous Fe₆₅P₂₁Zr₈Ga₆", "nominal_atomic_percent": {"Fe": 65.0, "Ga": 6.0, "P": 21.0, "Zr": 8.0}, "how_its_cells_were_made": "The learned potential PET-OMat-S 1.0 cooled 4 melts of about 100 atoms (starting temperature 1500 to 1800 K) at 17 to 20 K/ps, with its pressure corrected to DFT's, to 45% of their starting temperature, and then to 300 K in a few ps. VASP, in r²SCAN at one k-point, with collinear spin from a ferromagnetic start, then relaxed each glass's atoms and volume at 0 K. So fast a quench leaves more disorder than a real glass has, and the composition may really crystallise or unmix.", "cell": "Number 1 of 4. One cell's values scatter about the glass's.", "atoms_in_the_cell": {"Fe": 63, "Ga": 6, "P": 20, "Zr": 8}, "structure": {"method": "A learned potential's quench, relaxed in r²SCAN by VASP.", "cubic_cell_side_angstrom": 10.799, "positions_angstrom": {"Fe": [[3.7, 3.31, 6.7], [2.48, 7.11, 3.12], [3.95, 2.05, 2.36], [3.03, 9.47, 1.19], [9.25, 0.97, 7.26], [10.42, 2.77, 8.36], [2.98, 1.14, 4.61], [3.11, 5.58, 5.43], [3.14, 3.63, 0.74], [3.29, 9.62, 6.84], [8.39, 6.69, 1.97], [3.65, 5.32, 7.97], [1.01, 9.65, 10.47], [1.42, 2.67, 2.72], [4.37, 7.98, 5.04], [6.94, 0.52, 0.52], [7.53, 10.26, 8.92], [2.86, 9.53, 3.83], [4.38, 0.98, 7.04], [5.8, 1.15, 4.52], [7.48, 9.11, 1.92], [5.71, 7.17, 9.77], [8.72, 7.51, 4.85], [3.82, 6.38, 1.09], [5.4, 10.68, 2.38], [7.38, 7.98, 8.04], [9.77, 9.49, 8.79], [6.63, 7.21, 3.59], [5.69, 3.24, 8.36], [6.55, 9.54, 4.24], [8.08, 3.44, 7.29], [6.85, 0.98, 7.01], [1.27, 8.89, 7.96], [1.39, 5.17, 1.74], [5.44, 0.83, 9.28], [8.17, 2.54, 1.17], [8.45, 9.42, 6.37], [4.77, 8.32, 2.51], [10.3, 5.96, 0.49], [9.87, 4.45, 2.67], [10.68, 6.82, 2.9], [1.79, 5.46, 10.13], [0.89, 9.12, 2.51], [3.22, 4.53, 2.97], [8.3, 7.37, 10.15], [5.75, 2.68, 0.1], [1.54, 7.44, 0.89], [8.36, 3.64, 9.68], [5.34, 9.31, 0.13], [0.17, 7.41, 9.58], [10.01, 8.41, 0.93], [1.18, 6.24, 7.71], [3.5, 2.41, 9.33], [3.07, 10.64, 9.26], [0.95, 5.0, 4.16], [5.07, 7.2, 7.41], [10.66, 0.43, 1.2], [9.82, 5.31, 5.7], [2.19, 1.22, 0.6], [1.27, 4.27, 6.48], [8.04, 0.49, 2.82], [9.38, 1.14, 9.95], [4.77, 3.4, 4.32]], "Ga": [[9.95, 5.22, 8.79], [10.25, 2.86, 5.87], [9.72, 7.39, 7.31], [5.27, 9.46, 8.31], [4.76, 4.83, 10.1], [7.07, 5.5, 8.52]], "P": [[8.21, 5.46, 3.94], [4.32, 0.62, 0.39], [8.47, 4.73, 0.8], [9.91, 2.18, 2.62], [2.89, 7.41, 6.86], [10.72, 10.03, 6.67], [9.5, 8.92, 3.21], [1.9, 0.39, 2.66], [7.96, 0.38, 5.1], [7.44, 1.78, 9.09], [6.63, 8.0, 5.88], [2.38, 3.28, 4.79], [0.88, 1.03, 9.61], [5.94, 2.84, 6.15], [4.6, 6.11, 3.71], [4.51, 10.3, 5.12], [6.27, 2.13, 2.47], [8.75, 10.01, 0.11], [6.32, 7.3, 1.08], [1.83, 3.79, 8.53]], "Zr": [[1.6, 1.24, 7.08], [6.23, 5.39, 5.74], [7.97, 2.91, 4.36], [3.12, 7.82, 9.49], [10.58, 0.33, 4.32], [0.2, 3.23, 0.23], [0.86, 7.94, 5.25], [6.1, 4.75, 2.04]]}}, "density": {"method": "The volume that VASP's r²SCAN gave after the learned potential's quench.", "known_error": "Against 31 measured amorphous metals it was 3% high on average, and its root-mean-square error in a change was 9%.", "g_per_cm3": 6.97}}